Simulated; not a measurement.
{"formula": "Mn2RhAu6", "space_group": "C2/m", "property": "altermagnetism and spin splitting", "method": {"name": "r²SCAN", "program": "dft", "known_error": "Its classing of a given order agreed with a second analysis for all 137 antiferromagnets in our tests, so it is as sure as the calculated order and structure."}, "notes": ["In the calculated order, spins are opposed in all of the Mn–Mn pairs at 3.10 Å and in none at 3.83 Å. The real crystal's pattern can be another.", "The values leave out spin–orbit coupling.", "The remaining notes are on the crystal's structure and ground state.", "r²SCAN can give a metal moments that are too large, or that the real one lacks, and can choose the wrong order."], "values": {"is_altermagnet": false, "largest_spin_moment_within_a_sphere_μB": 4.21}, "structure": {"cell": {"a": 12.483, "b": 3.905, "c": 6.446, "beta": 108.5}, "sites": [["Mn", "4i", 0.4467, 0, 0.6869], ["Rh", "2a", 0, 0, 0], ["Au", "4i", 0.1038, 0, 0.6631], ["Au", "4i", 0.216, 0, 0.3352], ["Au", "4i", 0.3367, 0, -0.0002]], "relaxed_in": "r²SCAN", "starting_structure": "a calculated one from the Alexandria database"}, "ground_state": {"method": "r²SCAN", "program": "dft", "energy_above_hull_meV_per_atom": 12, "magnetic_order": "antiferromagnetic"}, "notes_on_the_results": {"notes": ["It isn't an altermagnet, since a translation takes one spin's atoms to the other's, which makes the two spins' bands the same at every k-point. None of the orders that were searched is one."]}}